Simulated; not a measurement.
{"formula": "Bi2Se2S", "space_group": "R-3m", "property": "band gap under pressure", "method": {"name": "r²SCAN+rVV10, from cells of slightly less and more volume with the shape and atoms relaxed, at 0 K", "program": "dft", "known_error": "In our tests of r²SCAN on nine mostly stiff crystals without moments, the gap's dE/d ln V was on average 1.0 eV from the measured one and its dE/dP 7 meV per GPa, though a soft crystal's error per GPa can be many times that."}, "notes": ["Its molecules, chains or layers are only weakly bound to one another, so the modulus, and any slope per GPa, is rough.", "The remaining notes are on the crystal's structure and ground state.", "Without spin–orbit coupling, the gap in r²SCAN+rVV10 of a compound of Pb, Bi or Po can be far wider than the real one, as it is in PbTe and Bi₂Te₃.", "With spin–orbit coupling a gap in r²SCAN+rVV10 is usually too narrow, so it needn't be nearer the real one than the gap without."], "caution": "Some of these results are doubtful; see the notes after them.", "values": {"gap_slope_with_pressure_meV_per_GPa": -141, "gap_slope_with_log_volume_eV": 4.39, "least_direct_gap_slope_with_log_volume_eV": 4.39, "hydrostatic_bulk_modulus_GPa": 31.1}, "structure": {"cell": {"a": 4.096, "c": 28.965}, "sites": [["Bi", "6c", 0, 0, 0.3962], ["Se", "6c", 0, 0, 0.216], ["S", "3a", 0, 0, 0]], "relaxed_in": "r²SCAN+rVV10", "starting_structure": "a calculated one from the Alexandria database"}, "ground_state": {"method": "r²SCAN+rVV10", "program": "dft", "energy_above_hull_meV_per_atom": 0, "band_gap_eV": 0.59, "band_gap_with_spin_orbit_eV": 0.0, "magnetic_order": "none"}, "notes_on_the_results": {"notes": ["With 2% less and more volume (steps of 0.02 in ln V), and the shape and atoms relaxed, the pressure changes by +0.69 and −0.55 GPa, which is a bulk modulus of 31.1 GPa. Each 1% of volume changes a by 0.15% and c by 0.70%.", "The r²SCAN+rVV10 gap changes by −88 meV when squeezed and by +87 meV when stretched, so dE/d ln V is 4.39 eV and dE/dP is −141.0 meV per GPa.", "The gap stays direct, so the least direct gap has nearly the same slope.", "Spin–orbit coupling closes the gap in r²SCAN+rVV10, so these values, which leave it out, may be far off.", "The remaining notes are on the crystal's structure and ground state.", "Learned potentials relaxed some other structures of this formula and put them higher, and DFT didn't calculate them, so one may still be lower."]}, "run_times": {"this_property": ["r²SCAN+rVV10 relaxation in a fixed cell, 5 runs (5 atoms, 338 k-points): from 6 s (1 step) to 29 s (4 steps) on 16 vCPUs, summing to 68 s.", "r²SCAN+rVV10 relaxation in a fixed cell, 2 runs (5 atoms, 338 k-points, 3 steps): 18 to 20 s each on 4 vCPUs (AMD EPYC).", "r²SCAN+rVV10 single point with band energies, 3 runs (5 atoms, 200 k-points, bands at 30 k-points): 5 to 6 s each on 4 vCPUs (AMD EPYC), summing to 16 s.", "Together these used 22 vCPU-minutes."]}}